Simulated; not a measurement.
{"formula": "VOTe", "space_group": "Pmmn", "property": "relaxed structure and formation energy", "method": {"name": "r²SCAN+rVV10", "program": "dft", "known_error": "On layered crystals in our tests, it missed measured formation enthalpies by 0.08 eV per atom and volumes by 1.9% on average. Its competing phases and elements may have used one too. Put on one zero, their energies agreed within 0.13 meV per atom in nine of ten, but about one magnetic run in fifty ended in another state."}, "notes": ["A learned potential took the relaxation's first steps, and DFT finished it. No distortion of lower symmetry was looked for, except any that an order of spins or orbitals brings, so the crystal may be unstable against one.", "The values with spin–orbit coupling rest on a further run, with no atom moved and the spins started along c. All the others leave it out.", "The hull is built from a list of measured and predicted phases of these elements, in the same method. Most of those were relaxed by a learned potential and then loosely by DFT, which in a few left the potential's cell as it was.", "In our tests the cohesive energies of 22 transition metals missed by 0.4 eV per atom on average, and a compound carries its elements' errors in proportion.", "The states at the Fermi level are averaged over about 0.1 eV.", "The formation energy is relative to bcc V, O₂ molecules and trigonal Te.", "Without a U, r²SCAN+rVV10 can turn an insulating oxide or halide with moments into a metal.", "r²SCAN+rVV10 can give a metal moments that are too large, or that the real one lacks, and can choose the wrong order."], "caution": "Some of these results are doubtful; see the notes after them.", "structure": {"origin_choice": 2, "cell": {"a": 3.228, "b": 3.567, "c": 9.137}, "sites": [["V", "2a", 0.25, 0.25, 0.1135], ["O", "2b", 0.25, 0.75, 0.0086], ["Te", "2a", 0.25, 0.25, 0.6878]], "relaxed_in": "r²SCAN+rVV10", "before_relaxation": {"source": "a calculated one from the Alexandria database", "space_group": "P4/nmm", "origin_choice": 2, "cell": {"a": 3.452, "c": 10.159}, "sites": [["V", "2c", 0.25, 0.25, 0.1032], ["O", "2a", 0.75, 0.25, 0], ["Te", "2c", 0.25, 0.25, 0.6978]]}}, "values": {"formation_energy_eV_per_atom": -1.517, "energy_above_hull_meV_per_atom": 167, "cohesive_energy_eV_per_atom": 4.95, "band_gap_eV": 0.0, "states_at_fermi_level_per_eV_per_atom": 0.31, "unenhanced_sommerfeld_coefficient_mJ_per_K2_per_mol_of_atoms": 0.74, "density_g_per_cm3": 6.14, "volume_Å3_per_atom": 17.53, "magnetic_order": "ferromagnetic", "kind_of_order_is_decided_in_this_method": false, "net_moment_μB_per_formula_unit": 1.51, "formation_energy_with_spin_orbit_eV_per_atom": -1.515, "band_gap_with_spin_orbit_eV": 0.0, "states_at_fermi_level_with_spin_orbit_per_eV_per_atom": 0.32, "dimensions_of_bonding": 2, "is_polar": false, "nearest_neighbours_Å": {"V–O": 1.96, "V–Te": 3.01}, "neighbours": {"V": "4 O (2 at 1.96 and 2 at 2.03 Å) and 4 Te at 3.01 Å [VO₄Te₄ square antiprism]", "O": "4 V (2 at 1.96 and 2 at 2.03 Å)", "Te": "4 V at 3.01 Å and 2 Te at 3.23 Å"}, "shortest_distances_of_other_pairs_Å": {"V–V": 3.18}, "lowest_mixture_of_other_formulas": [{"formula": "V2O3", "space_group": "C2/c", "share_of_atoms": 0.556, "formation_energy_eV_per_atom": -2.703, "structure_is_from": "the Materials Project"}, {"formula": "VTe2", "space_group": "Pa-3", "share_of_atoms": 0.333, "formation_energy_eV_per_atom": -0.547, "structure_is_by_analogy": true}, {"formula": "Te", "share_of_atoms": 0.111}], "energy_above_that_mixture_meV_per_atom": 167}, "notes_on_the_results": {"notes": ["The crystal's relaxation began in space group P4/nmm with 6 atoms in the primitive cell, and didn't keep that symmetry.", "Through its 4 O and 4 Te, V shares faces with 4 V, edges with 4 V, and corners with 4 V.", "The strongest bonds, judged by their lengths, form layers, and the shortest contact between those is Te–Te at 4.19 Å.", "Another structure of this formula, one from Alexandria in space group P4/nmm, lies 10 meV per atom above the crystal.", "The magnetic order is undecided, since the lowest states are too close to rank with confidence."]}, "run_times": {"relaxation_and_ground_state": ["The learned potential PET-OMat, first guess at the structure, which DFT may not use (6 atoms): 11 s on 4 vCPUs (AMD EPYC).", "r²SCAN+rVV10 single point, 9 runs (6 atoms): from 7 s (384 k-points, light settings) to 13 s (392 k-points, spin-polarised, light settings) on 4 vCPUs (AMD EPYC), summing to 91 s.", "r²SCAN+rVV10 single point, 14 runs (spin-polarised): from 7 s (12 atoms, 256 k-points, light settings) to 20 s (24 atoms, 108 k-points, light settings) on 16 vCPUs (AMD EPYC), summing to 2.5 min.", "r²SCAN+rVV10 relaxation, 9 runs (spin-polarised): from 11 s (6 atoms, 384 k-points, 6 steps) to 42 s (24 atoms, 90 k-points, 7 steps) on 16 vCPUs (AMD EPYC), summing to 3.6 min.", "r²SCAN+rVV10 single point with band energies (6 atoms, 800 k-points, bands at 531 k-points, spin-polarised): 19 s on 16 vCPUs (AMD EPYC).", "r²SCAN+rVV10 single point with density of states (6 atoms, 192 k-points, 1,536-point k-mesh for the density of states, spin-polarised): 17 s on 16 vCPUs (AMD EPYC).", "r²SCAN+rVV10+SOC single point with density of states (6 atoms, 192 k-points, 1,536-point k-mesh for the density of states): 81 s on 16 vCPUs (AMD EPYC).", "Together these used 2.3 vCPU-hours."]}}